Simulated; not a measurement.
{"pair": "Co–Zn", "atomic_numbers": [27, 30], "series": ["Short-range repulsion between Co and another atom", "Short-range repulsion between Zn and another atom"], "about": "The energy of two neutral atoms as they're pushed together, over that of the separate atoms in the same method. It sets how an ion scatters and slows in plasma etching, sputtering and implantation. Each value is that of the lowest electronic state found with the nuclei at rest. A real collision can be too fast to stay in that state, and can eject electrons, and in a solid the neighbours change the last few eV.", "method": "All-electron calculations in PySCF, spin-unrestricted, with scalar relativity (spin-free X2C), Gaussian nuclei, density fitting and no spin–orbit coupling. The basis is Dyall's uncontracted all-electron triple-zeta one, to which we added even-tempered diffuse functions, and d and f functions in its gaps. It has no counterpoise correction. Of the functionals, r²SCAN is the main one, and only ωB97M-V has a term for dispersion.", "search": "At each distance r²SCAN searched the spins and the numbers of filled σ, π, δ and φ orbitals, in the like double-zeta basis, with real orbitals and the symmetry C2v. It moved one electron at a time, tried the neighbouring distances' configurations and orbitals, and tried opposite spins on the two atoms. The other methods ranked up to twelve of its configurations within 2 eV of its lowest, in that basis. Its own lowest few and each of theirs were then run in the triple-zeta basis, where each method gives its lowest. They all start from r²SCAN's orbitals, so they can miss a state that it puts higher or lacks, as where Hartree–Fock would part the two spins further, or slide into another of the same symmetry. No solution's stability was tested, so one may be a saddle point, and too high. For each free atom, up to eight within 2 eV were run in every method. A d-block atom was also run from every high-spin filling of its s and d orbitals, and of their hybrids. Under about 100 eV, Hartree–Fock then made a like search of its own for the pair, and gives the lower of its two results. MP2 and CCSD(T) weren't run on that search's states.", "correlated_methods": "CCSD(T) is unrestricted MP2 in the triple-zeta basis, plus the difference between CCSD(T) and MP2 in the double-zeta one, without its highest empty orbitals. For the pair it's the lowest over the configurations that are lowest in r²SCAN, ωB97M-V or MP2. A run with an amplitude over 0.6 has broken down, and isn't counted, for the pair or for an atom. CCSD(T) also needs the same Hartree–Fock determinant in both bases. So under 100 eV it isn't given where a jump in the difference between their MP2 correlation energies suggests otherwise, as at about 0.2% of points. MP2 and CCSD(T) correlate the outer 21 of the 57 electrons, and are given only at distances where a gap still lies between those and the rest. In MP2 tests of four heavy pairs that freeze shallow shells, that raised the repulsion by up to 4% at 20 to 110 eV, and by up to 16% at a few eV.", "formulas": "ZBL, Kr–C and Molière aren't calculations of this pair. They're the general screened Coulomb formulas that simulators of sputtering and implantation use, with the last two on Firsov's screening length, as in SDTrimSP's manual (Mutzke et al., report IPP 2019-02).", "numerical_checks": "A sample of 89 pairs was searched again, about twice as widely. Atoms with open d shells are the hardest to search, and there is one such atom in 39 of those pairs, and two in 14. Of the sample's 1845 distances, the second search was over 0.05 eV lower at 5 (at worst by 0.08 eV, for Mg–La at 2.2 Å, or 4% of its energy of 2.11 eV), and the first at 4 (at worst by 0.12 eV, for Br–Zr at 2 Å, or 7.1% of its energy of -1.67 eV). At 24 test geometries of 12 pairs, a much finer grid, exact integrals on the same density, and dropping fewer nearly dependent functions each moved r²SCAN's repulsion by at most 0.004 eV, and at most 0.7%.", "lab_check": "This sort of pair hasn't been checked against measurements, which we have only for pairs of noble gases. Pairs of noble gases missed our check against 26 curves of 14 pairs, which were fitted to the scattering of fast beams between 1954 and 1974, and mostly come from one review (Leonas, Sov. Phys. Usp. 15, 266 (1973)). At the middles of those curves, from 0.4 to 78 eV, r²SCAN's closest approach is off by a mean 5.4% (the mark was 5%, the signed mean is +3.7% and the worst 13%), CCSD(T)'s by 5.4% and the ZBL formula's by 9.7%. In its changes between pairs, of a mean 0.61 Å, r²SCAN is off by 21% (the mark was a third), with the right sign in 219 of the 222 over 0.1 Å.", "doubts": ["CCSD(T) puts the free Co atom's configuration that is lowest in r²SCAN 0.7 eV over another. So the two methods' curves end in unlike atoms, and r²SCAN's last few eV are less sure, as are the formulas' errors against them.", "Some of these results are doubtful; see the notes after them."], "free_atoms_in_r²SCAN": {"Co": {"spin": 3, "highest_filled_level_eV": -4.22}, "Zn": {"spin": 0, "highest_filled_level_eV": -6.22}}, "energies_eV": [{"distance_Å": 0.25, "r²SCAN": 8538.3, "LDA": 8519.4, "PBE0": 8534.1, "ωB97M-V": 8538.8, "Hartree–Fock": 8543.5, "ZBL": 8704.3, "Kr–C": 8706.9, "Molière": 8666.3}, {"distance_Å": 0.3, "r²SCAN": 5533.7, "LDA": 5518.2, "PBE0": 5530.3, "ωB97M-V": 5534.3, "Hartree–Fock": 5537.4, "MP2": 5539.2, "ZBL": 5663.8, "Kr–C": 5718.0, "Molière": 5877.9}, {"distance_Å": 0.35, "r²SCAN": 3795.1, "LDA": 3783.1, "PBE0": 3792.9, "ωB97M-V": 3796.4, "Hartree–Fock": 3798.4, "ZBL": 3845.4, "Kr–C": 3909.2, "Molière": 4173.0}, {"distance_Å": 0.4, "r²SCAN": 2582.7, "LDA": 2573.6, "PBE0": 2580.7, "ωB97M-V": 2583.6, "Hartree–Fock": 2583.2, "ZBL": 2698.9, "Kr–C": 2755.7, "Molière": 3060.2}, {"distance_Å": 0.45, "r²SCAN": 1768.6, "LDA": 1761.9, "PBE0": 1767.2, "ωB97M-V": 1769.7, "Hartree–Fock": 1767.4, "ZBL": 1945.5, "Kr–C": 1990.7, "Molière": 2297.5}, {"distance_Å": 0.5, "r²SCAN": 1242.9, "LDA": 1238.0, "PBE0": 1242.1, "ωB97M-V": 1244.2, "Hartree–Fock": 1241.4, "ZBL": 1433.5, "Kr–C": 1467.5, "Molière": 1755.1}, {"distance_Å": 0.6, "r²SCAN": 664.7, "LDA": 661.5, "PBE0": 664.5, "ωB97M-V": 666.1, "Hartree–Fock": 664.3, "ZBL": 819.5, "Kr–C": 837.6, "Molière": 1062.7}, {"distance_Å": 0.7, "r²SCAN": 389.3, "LDA": 386.8, "PBE0": 389.6, "ωB97M-V": 390.9, "Hartree–Fock": 391.5, "MP2": 391.2, "CCSD(T)": 391.3, "ZBL": 493.6, "Kr–C": 503.2, "Molière": 665.5}, {"distance_Å": 0.8, "r²SCAN": 237.2, "LDA": 234.6, "PBE0": 238.1, "ωB97M-V": 239.2, "Hartree–Fock": 241.6, "MP2": 240.0, "CCSD(T)": 240.3, "ZBL": 309.0, "Kr–C": 314.3, "Molière": 426.3}, {"distance_Å": 0.9, "r²SCAN": 144.1, "LDA": 141.5, "PBE0": 145.2, "ωB97M-V": 146.1, "Hartree–Fock": 149.8, "MP2": 146.5, "CCSD(T)": 146.8, "ZBL": 199.3, "Kr–C": 202.2, "Molière": 277.7}, {"distance_Å": 1.0, "r²SCAN": 87.86, "LDA": 85.35, "PBE0": 89.08, "ωB97M-V": 89.66, "Hartree–Fock": 94.85, "MP2": 88.46, "CCSD(T)": 89.94, "ZBL": 131.7, "Kr–C": 133.1, "Molière": 183.2}, {"distance_Å": 1.1, "r²SCAN": 54.37, "LDA": 51.99, "PBE0": 55.61, "ωB97M-V": 56.09, "Hartree–Fock": 61.28, "MP2": 55.27, "CCSD(T)": 56.21, "ZBL": 88.9, "Kr–C": 89.13, "Molière": 122.1}, {"distance_Å": 1.2, "r²SCAN": 34.22, "LDA": 31.87, "PBE0": 35.51, "ωB97M-V": 35.98, "Hartree–Fock": 40.66, "MP2": 33.87, "CCSD(T)": 35.86, "ZBL": 61.09, "Kr–C": 60.52, "Molière": 82.03}, {"distance_Å": 1.3, "r²SCAN": 21.68, "LDA": 19.52, "PBE0": 22.77, "ωB97M-V": 23.21, "Hartree–Fock": 26.8, "MP2": 22.99, "CCSD(T)": 23.48, "ZBL": 42.67, "Kr–C": 41.54, "Molière": 55.52}, {"distance_Å": 1.4, "r²SCAN": 13.64, "LDA": 11.9, "PBE0": 14.7, "ωB97M-V": 15.16, "Hartree–Fock": 18.17, "MP2": 14.57, "CCSD(T)": 15.15, "ZBL": 30.26, "Kr–C": 28.75, "Molière": 37.79}, {"distance_Å": 1.5, "r²SCAN": 8.327, "LDA": 7.157, "PBE0": 9.31, "ωB97M-V": 9.802, "Hartree–Fock": 12.68, "MP2": 9.178, "CCSD(T)": 9.777, "ZBL": 21.75, "Kr–C": 20.04, "Molière": 25.86}, {"distance_Å": 1.6, "r²SCAN": 4.895, "LDA": 4.215, "PBE0": 5.803, "ωB97M-V": 6.275, "Hartree–Fock": 9.092, "MP2": 5.672, "CCSD(T)": 6.283, "ZBL": 15.84, "Kr–C": 14.05, "Molière": 17.77}, {"distance_Å": 1.8, "r²SCAN": 1.224, "LDA": 0.711, "PBE0": 1.998, "ωB97M-V": 2.436, "Hartree–Fock": 5.12, "MP2": 1.886, "CCSD(T)": 2.501, "ZBL": 8.687, "Kr–C": 7.003, "Molière": 8.492}, {"distance_Å": 2.0, "r²SCAN": -0.255, "LDA": -0.644, "PBE0": 0.4, "ωB97M-V": 0.813, "Hartree–Fock": 3.001, "MP2": 0.334, "CCSD(T)": 0.928, "ZBL": 4.955, "Kr–C": 3.54, "Molière": 4.108}, {"distance_Å": 2.2, "r²SCAN": -0.752, "LDA": -1.051, "PBE0": -0.2, "ωB97M-V": 0.191, "Hartree–Fock": 1.738, "MP2": -0.213, "CCSD(T)": 0.349, "ZBL": 2.917, "Kr–C": 1.809, "Molière": 2.007}], "closest_approach": {"about": "The turning point of a head-on collision with that energy in the centre-of-mass frame, by interpolating each method's energies.", "values": [{"energy_eV": 1, "distance_Å": {"r²SCAN": 1.821, "LDA": 1.774, "PBE0": 1.902, "ωB97M-V": 1.965, "MP2": 1.89, "CCSD(T)": 1.985, "ZBL": 2.634, "Kr–C": 2.379, "Molière": 2.397}, "formulas'_errors_in_%_of_r²SCAN's_distance": {"ZBL": 44.7, "Kr–C": 30.6, "Molière": 31.6}, "of_the_methods_but_Hartree–Fock": {"spread_in_%_of_r²SCAN's_distance": 11.6, "against_ZBL": "all stop the atoms closer together"}}, {"energy_eV": 3, "distance_Å": {"r²SCAN": 1.681, "LDA": 1.652, "PBE0": 1.729, "ωB97M-V": 1.758, "Hartree–Fock": 2.0, "MP2": 1.721, "CCSD(T)": 1.761, "ZBL": 2.189, "Kr–C": 2.049, "Molière": 2.087}, "formulas'_errors_in_%_of_r²SCAN's_distance": {"ZBL": 30.2, "Kr–C": 21.9, "Molière": 24.2}, "of_the_methods_but_Hartree–Fock": {"spread_in_%_of_r²SCAN's_distance": 6.5, "against_ZBL": "all stop the atoms closer together"}}, {"energy_eV": 10, "distance_Å": {"r²SCAN": 1.464, "LDA": 1.435, "PBE0": 1.485, "ωB97M-V": 1.495, "Hartree–Fock": 1.57, "MP2": 1.482, "CCSD(T)": 1.495, "ZBL": 1.752, "Kr–C": 1.697, "Molière": 1.755}, "formulas'_errors_in_%_of_r²SCAN's_distance": {"ZBL": 19.7, "Kr–C": 16.0, "Molière": 19.9}, "of_the_methods_but_Hartree–Fock": {"spread_in_%_of_r²SCAN's_distance": 4.2, "against_ZBL": "all stop the atoms closer together"}}, {"energy_eV": 30, "distance_Å": {"r²SCAN": 1.229, "LDA": 1.212, "PBE0": 1.238, "ωB97M-V": 1.241, "Hartree–Fock": 1.272, "MP2": 1.23, "CCSD(T)": 1.242, "ZBL": 1.403, "Kr–C": 1.388, "Molière": 1.461}, "formulas'_errors_in_%_of_r²SCAN's_distance": {"ZBL": 14.1, "Kr–C": 13.0, "Molière": 18.9}, "of_the_methods_but_Hartree–Fock": {"spread_in_%_of_r²SCAN's_distance": 2.4, "against_ZBL": "all stop the atoms closer together"}}, {"energy_eV": 100, "distance_Å": {"r²SCAN": 0.974, "LDA": 0.968, "PBE0": 0.976, "ωB97M-V": 0.977, "Hartree–Fock": 0.988, "MP2": 0.975, "CCSD(T)": 0.978, "ZBL": 1.07, "Kr–C": 1.071, "Molière": 1.15}, "formulas'_errors_in_%_of_r²SCAN's_distance": {"ZBL": 9.9, "Kr–C": 10.0, "Molière": 18.1}, "of_the_methods_but_Hartree–Fock": {"spread_in_%_of_r²SCAN's_distance": 1.0, "against_ZBL": "all stop the atoms closer together"}}, {"energy_eV": 300, "distance_Å": {"r²SCAN": 0.752, "LDA": 0.75, "PBE0": 0.753, "ωB97M-V": 0.753, "Hartree–Fock": 0.755, "MP2": 0.754, "CCSD(T)": 0.755, "ZBL": 0.807, "Kr–C": 0.81, "Molière": 0.882}, "formulas'_errors_in_%_of_r²SCAN's_distance": {"ZBL": 7.2, "Kr–C": 7.7, "Molière": 17.2}, "of_the_methods_but_Hartree–Fock": {"spread_in_%_of_r²SCAN's_distance": 0.6, "against_ZBL": "all stop the atoms closer together"}}, {"energy_eV": 1000, "distance_Å": {"r²SCAN": 0.533, "LDA": 0.532, "PBE0": 0.533, "ωB97M-V": 0.533, "Hartree–Fock": 0.533, "ZBL": 0.563, "Kr–C": 0.567, "Molière": 0.613}, "formulas'_errors_in_%_of_r²SCAN's_distance": {"ZBL": 5.7, "Kr–C": 6.4, "Molière": 15.0}, "of_the_methods_but_Hartree–Fock": {"spread_in_%_of_r²SCAN's_distance": 0.2, "against_ZBL": "all stop the atoms closer together"}}, {"energy_eV": 3000, "distance_Å": {"r²SCAN": 0.3805, "LDA": 0.3801, "PBE0": 0.3804, "ωB97M-V": 0.3806, "Hartree–Fock": 0.3806, "ZBL": 0.3846, "Kr–C": 0.3875, "Molière": 0.4034}, "formulas'_errors_in_%_of_r²SCAN's_distance": {"ZBL": 1.1, "Kr–C": 1.8, "Molière": 6.0}, "of_the_methods_but_Hartree–Fock": {"spread_in_%_of_r²SCAN's_distance": 0.1, "against_ZBL": "all stop the atoms closer together"}}]}, "momentum_transfer_cross_section": {"about": "The classical scattering integral of 1 − cos θ over the impact area, at that energy in the centre-of-mass frame, by our own quadrature. A calculated curve counts only where it's positive, so the pair's attraction is left out. The nuclear stopping is the energy that the moving atom loses to one at rest, integrated over the impact area, and so is that area times half its loss in a head-on collision. It's for the elements' mean masses, and leaves out electronic stopping.", "values": [{"energy_eV": 100, "area_Å²": {"r²SCAN": 3.45, "LDA": 3.4, "PBE0": 3.47, "ωB97M-V": 3.48, "MP2": 3.46, "CCSD(T)": 3.48, "ZBL": 4.24, "Kr–C": 4.24, "Molière": 4.82}, "formulas'_errors_in_%_of_r²SCAN's_area": {"ZBL": 22.9, "Kr–C": 22.9, "Molière": 39.7}, "nuclear_stopping": {"Co on Zn": {"energy_in_the_laboratory_eV": 190, "eV_Å²": {"r²SCAN": 327.0, "ZBL": 402.0}}, "Zn on Co": {"energy_in_the_laboratory_eV": 211, "eV_Å²": {"r²SCAN": 363.0, "ZBL": 446.0}}}}, {"energy_eV": 300, "area_Å²": {"r²SCAN": 2.14, "LDA": 2.13, "PBE0": 2.15, "ωB97M-V": 2.15, "MP2": 2.15, "CCSD(T)": 2.15, "ZBL": 2.49, "Kr–C": 2.51, "Molière": 2.95}, "formulas'_errors_in_%_of_r²SCAN's_area": {"ZBL": 16.1, "Kr–C": 17.2, "Molière": 37.7}, "nuclear_stopping": {"Co on Zn": {"energy_in_the_laboratory_eV": 570, "eV_Å²": {"r²SCAN": 609.0, "ZBL": 707.0}}, "Zn on Co": {"energy_in_the_laboratory_eV": 633, "eV_Å²": {"r²SCAN": 676.0, "ZBL": 785.0}}}}, {"energy_eV": 1000, "area_Å²": {"r²SCAN": 1.12, "LDA": 1.12, "PBE0": 1.12, "ωB97M-V": 1.12, "ZBL": 1.27, "Kr–C": 1.28, "Molière": 1.52}, "formulas'_errors_in_%_of_r²SCAN's_area": {"ZBL": 13.2, "Kr–C": 14.8, "Molière": 35.8}, "nuclear_stopping": {"Co on Zn": {"energy_in_the_laboratory_eV": 1901, "eV_Å²": {"r²SCAN": 1060.0, "ZBL": 1200.0}}, "Zn on Co": {"energy_in_the_laboratory_eV": 2109, "eV_Å²": {"r²SCAN": 1180.0, "ZBL": 1330.0}}}}, {"energy_eV": 3000, "area_Å²": {"r²SCAN": 0.582, "LDA": 0.58, "PBE0": 0.581, "ωB97M-V": 0.582, "ZBL": 0.62, "Kr–C": 0.63, "Molière": 0.712}, "formulas'_errors_in_%_of_r²SCAN's_area": {"ZBL": 6.5, "Kr–C": 8.3, "Molière": 22.4}, "nuclear_stopping": {"Co on Zn": {"energy_in_the_laboratory_eV": 5704, "eV_Å²": {"r²SCAN": 1650.0, "ZBL": 1760.0}}, "Zn on Co": {"energy_in_the_laboratory_eV": 6328, "eV_Å²": {"r²SCAN": 1840.0, "ZBL": 1960.0}}}}]}, "electronic_states": {"about": "In r²SCAN. The screening is the energy as a share of the bare nuclei's repulsion. The spin is the excess of electrons with one spin over those with the other, or 2S. Where S² is well over S(S + 1), the determinant mixes several spin states, and its spin needn't be the true ground state's. Other methods' spins are given where their lowest configuration's differs. A dipole is positive if the second atom's end is. The next configuration's energy is over the lowest's, and is given only where one that was run lies within 1 eV. It has to differ in its numbers of σ, π, δ or φ electrons, or of doubly filled orbitals.", "values": [{"distance_Å": 0.25, "screening": 0.183, "electrons": "23 σ, 24 π, 10 δ", "spin": 3, "S²": 3.77, "highest_filled_level_eV": -5.74, "dipole_D": -0.13, "next_configuration_eV": 0.44, "starts_tried": 11}, {"distance_Å": 0.3, "screening": 0.142, "electrons": "25 σ, 24 π, 8 δ", "spin": 1, "S²": 0.75, "highest_filled_level_eV": -4.24, "dipole_D": -0.37, "next_configuration_eV": 0.53, "starts_tried": 12}, {"distance_Å": 0.35, "screening": 0.114, "electrons": "25 σ, 24 π, 8 δ", "spin": 1, "S²": 0.75, "highest_filled_level_eV": -4.92, "dipole_D": -0.96, "starts_tried": 7}, {"distance_Å": 0.4, "screening": 0.0886, "electrons": "25 σ, 24 π, 8 δ", "spin": 1, "S²": 0.76, "highest_filled_level_eV": -5.98, "dipole_D": -0.72, "starts_tried": 6}, {"distance_Å": 0.45, "screening": 0.0682, "electrons": "25 σ, 24 π, 8 δ", "spin": 1, "S²": 0.76, "highest_filled_level_eV": -6.26, "dipole_D": -0.9, "starts_tried": 6}, {"distance_Å": 0.5, "screening": 0.0533, "electrons": "25 σ, 24 π, 8 δ", "spin": 1, "S²": 0.76, "highest_filled_level_eV": -6.37, "dipole_D": -0.96, "starts_tried": 6}, {"distance_Å": 0.6, "screening": 0.0342, "electrons": "25 σ, 24 π, 8 δ", "spin": 1, "S²": 0.76, "highest_filled_level_eV": -6.51, "dipole_D": -1.1, "starts_tried": 7}, {"distance_Å": 0.7, "screening": 0.0234, "electrons": "25 σ, 24 π, 8 δ", "spin": 1, "S²": 0.76, "highest_filled_level_eV": -6.54, "dipole_D": -1.69, "starts_tried": 13}, {"distance_Å": 0.8, "screening": 0.0163, "electrons": "25 σ, 24 π, 8 δ", "spin": 1, "S²": 1.78, "highest_filled_level_eV": -5.43, "dipole_D": -1.27, "spin_in_other_methods": {"Hartree–Fock": 5, "MP2": 5}, "next_configuration_eV": 0.46, "starts_tried": 17}, {"distance_Å": 0.9, "screening": 0.0111, "electrons": "25 σ, 24 π, 8 δ", "spin": 1, "S²": 1.54, "highest_filled_level_eV": -4.81, "dipole_D": -1.13, "next_configuration_eV": 0.42, "starts_tried": 16}, {"distance_Å": 1.0, "screening": 0.00753, "electrons": "25 σ, 24 π, 8 δ", "spin": 1, "S²": 0.88, "highest_filled_level_eV": -4.3, "dipole_D": -0.82, "spin_in_other_methods": {"Hartree–Fock": 3}, "next_configuration_eV": 0.31, "starts_tried": 16}, {"distance_Å": 1.1, "screening": 0.00513, "electrons": "25 σ, 24 π, 8 δ", "spin": 1, "S²": 0.78, "highest_filled_level_eV": -4.1, "dipole_D": -0.77, "next_configuration_eV": 0.57, "starts_tried": 15}, {"distance_Å": 1.2, "screening": 0.00352, "electrons": "25 σ, 24 π, 8 δ", "spin": 1, "S²": 0.77, "highest_filled_level_eV": -3.81, "dipole_D": -1.76, "spin_in_other_methods": {"Hartree–Fock": 3}, "starts_tried": 14}, {"distance_Å": 1.3, "screening": 0.00242, "electrons": "25 σ, 24 π, 8 δ", "spin": 1, "S²": 0.77, "highest_filled_level_eV": -3.27, "dipole_D": -2.08, "spin_in_other_methods": {"Hartree–Fock": 3, "MP2": 3}, "next_configuration_eV": 0.32, "starts_tried": 20}, {"distance_Å": 1.4, "screening": 0.00164, "electrons": "26 σ, 24 π, 7 δ", "spin": 3, "S²": 3.79, "highest_filled_level_eV": -3.99, "dipole_D": -0.06, "spin_in_other_methods": {"LDA": 1, "ωB97M-V": 1, "CCSD(T)": 1}, "next_configuration_eV": 0.06, "starts_tried": 24}, {"distance_Å": 1.5, "screening": 0.00107, "electrons": "26 σ, 24 π, 7 δ", "spin": 3, "S²": 3.79, "highest_filled_level_eV": -4.05, "dipole_D": -0.06, "spin_in_other_methods": {"LDA": 1}, "next_configuration_eV": 0.59, "starts_tried": 19}, {"distance_Å": 1.6, "screening": 0.000671, "electrons": "26 σ, 24 π, 7 δ", "spin": 3, "S²": 3.79, "highest_filled_level_eV": -4.11, "dipole_D": -0.07, "next_configuration_eV": 0.48, "starts_tried": 18}, {"distance_Å": 1.8, "screening": 0.000189, "electrons": "26 σ, 24 π, 7 δ", "spin": 3, "S²": 3.8, "highest_filled_level_eV": -4.22, "dipole_D": -0.03, "next_configuration_eV": 0.32, "starts_tried": 24}, {"distance_Å": 2.0, "screening": -4.38e-05, "electrons": "26 σ, 24 π, 7 δ", "spin": 3, "S²": 3.8, "highest_filled_level_eV": -4.33, "dipole_D": 0.03, "spin_in_other_methods": {"Hartree–Fock": 5}, "next_configuration_eV": 0.22, "starts_tried": 24}, {"distance_Å": 2.2, "screening": -0.000142, "electrons": "26 σ, 24 π, 7 δ", "spin": 3, "S²": 3.8, "highest_filled_level_eV": -4.17, "dipole_D": 0.14, "next_configuration_eV": 0.15, "starts_tried": 24}]}, "convergence_with_the_basis": [{"distance_Å": 0.4, "r²SCAN_eV": {"double_zeta": 2632.3, "triple_zeta": 2582.7, "quadruple_zeta": 2579.7}, "triple_over_quadruple_in_%": 0.1}, {"distance_Å": 0.8, "r²SCAN_eV": {"double_zeta": 241.0, "triple_zeta": 237.2, "quadruple_zeta": 236.9}, "triple_over_quadruple_in_%": 0.1}, {"distance_Å": 1.2, "r²SCAN_eV": {"double_zeta": 34.6, "triple_zeta": 34.22, "quadruple_zeta": 34.2}, "triple_over_quadruple_in_%": 0.0}, {"distance_Å": 1.6, "r²SCAN_eV": {"double_zeta": 4.962, "triple_zeta": 4.895, "quadruple_zeta": 4.901}, "triple_over_quadruple_in_%": -0.1}], "against_VASP": {"about": "How close VASP's PAW files can come. These are other runs than those above: r²SCAN without spin and with Fermi smearing of 0.3 eV, for the pair and its atoms, so that both codes treat spin and occupations alike. The values are free energies. VASP had its PBE-made files, a cubic box of 11 Å and the stated cutoff. Its error is against PySCF with all electrons, and includes those of its frozen cores, its overlapping spheres, its cutoff and its box, and that of PySCF's basis. The box's reached 3.5% in tests with Cs, at 3 eV. VASP's error is given as a percentage only where the all-electron repulsion is over 3 eV. A null is a run that didn't converge or finish, as VASP's may not where its spheres overlap far.", "values": [{"distance_Å": 0.9, "all_electrons_eV": 142.4, "VASP_eV": {"Co and Zn at 400 eV": 85.42, "Co_pv and Zn at 400 eV": 150.2, "Co_sv_GW and Zn_sv_GW at 900 eV": 176.7}, "error_in_%": {"Co and Zn at 400 eV": -40.0, "Co_pv and Zn at 400 eV": 5.4, "Co_sv_GW and Zn_sv_GW at 900 eV": 24.1}}, {"distance_Å": 1.0, "all_electrons_eV": 86.1, "VASP_eV": {"Co and Zn at 400 eV": 53.82, "Co_pv and Zn at 400 eV": 85.36, "Co_sv_GW and Zn_sv_GW at 900 eV": 95.62}, "error_in_%": {"Co and Zn at 400 eV": -37.5, "Co_pv and Zn at 400 eV": -0.9, "Co_sv_GW and Zn_sv_GW at 900 eV": 11.1}}, {"distance_Å": 1.1, "all_electrons_eV": 52.66, "VASP_eV": {"Co and Zn at 400 eV": 35.61, "Co_pv and Zn at 400 eV": 49.79, "Co_sv_GW and Zn_sv_GW at 900 eV": 54.62}, "error_in_%": {"Co and Zn at 400 eV": -32.4, "Co_pv and Zn at 400 eV": -5.5, "Co_sv_GW and Zn_sv_GW at 900 eV": 3.7}}, {"distance_Å": 1.2, "all_electrons_eV": 32.56, "VASP_eV": {"Co and Zn at 400 eV": 24.09, "Co_pv and Zn at 400 eV": 30.15, "Co_sv_GW and Zn_sv_GW at 900 eV": 32.7}, "error_in_%": {"Co and Zn at 400 eV": -26.0, "Co_pv and Zn at 400 eV": -7.4, "Co_sv_GW and Zn_sv_GW at 900 eV": 0.4}}, {"distance_Å": 1.3, "all_electrons_eV": 20.14, "VASP_eV": {"Co and Zn at 400 eV": 16.17, "Co_pv and Zn at 400 eV": 18.93, "Co_sv_GW and Zn_sv_GW at 900 eV": 20.09}, "error_in_%": {"Co and Zn at 400 eV": -19.7, "Co_pv and Zn at 400 eV": -6.0, "Co_sv_GW and Zn_sv_GW at 900 eV": -0.3}}, {"distance_Å": 1.4, "all_electrons_eV": 12.26, "VASP_eV": {"Co and Zn at 400 eV": 10.51, "Co_pv and Zn at 400 eV": 12.02, "Co_sv_GW and Zn_sv_GW at 900 eV": 12.32}, "error_in_%": {"Co and Zn at 400 eV": -14.3, "Co_pv and Zn at 400 eV": -1.9, "Co_sv_GW and Zn_sv_GW at 900 eV": 0.5}}, {"distance_Å": 1.5, "all_electrons_eV": 7.2, "VASP_eV": {"Co and Zn at 400 eV": 6.518, "Co_pv and Zn at 400 eV": 7.445, "Co_sv_GW and Zn_sv_GW at 900 eV": 7.3}, "error_in_%": {"Co and Zn at 400 eV": -9.5, "Co_pv and Zn at 400 eV": 3.4, "Co_sv_GW and Zn_sv_GW at 900 eV": 1.4}}, {"distance_Å": 1.6, "all_electrons_eV": 3.957, "VASP_eV": {"Co and Zn at 400 eV": 3.756, "Co_pv and Zn at 400 eV": 4.279, "Co_sv_GW and Zn_sv_GW at 900 eV": 4.034}, "error_in_%": {"Co and Zn at 400 eV": -5.1, "Co_pv and Zn at 400 eV": 8.1, "Co_sv_GW and Zn_sv_GW at 900 eV": 1.9}}, {"distance_Å": 1.8, "all_electrons_eV": 0.613, "VASP_eV": {"Co and Zn at 400 eV": 0.662, "Co_pv and Zn at 400 eV": 0.742, "Co_sv_GW and Zn_sv_GW at 900 eV": 0.642}}, {"distance_Å": 2.0, "all_electrons_eV": -0.625, "VASP_eV": {"Co and Zn at 400 eV": -0.586, "Co_pv and Zn at 400 eV": -0.582, "Co_sv_GW and Zn_sv_GW at 900 eV": -0.608}}, {"distance_Å": 2.2, "all_electrons_eV": -0.982, "VASP_eV": {"Co and Zn at 400 eV": -0.961, "Co_pv and Zn at 400 eV": -0.961, "Co_sv_GW and Zn_sv_GW at 900 eV": -0.968}}]}, "notes_on_the_results": {"doubts": ["CCSD(T) gave no result at 0.3 Å, as it or its Hartree–Fock run didn't converge, or its frozen orbitals had no gap above them in the smaller basis.", "At 1.3 Å a coupled-cluster amplitude is over 0.25, so one determinant describes the pair poorly, and MP2 and CCSD(T) are less sure there."]}, "run_times": ["a free atom's levels in PySCF, in r²SCAN and then Hartree–Fock, to choose its frozen core, 2 runs (1 atoms): 3 to 7 s each on 16 vCPUs (AMD EPYC).", "all-electron runs of a free atom in PySCF: a search of its configurations in r²SCAN, and then LDA, PBE0, ωB97M-V, Hartree–Fock, MP2 and CCSD(T), 2 runs (1 atoms): 11 to 96 s each on 16 vCPUs (AMD EPYC, Intel Xeon).", "all-electron runs of the pair at each distance in PySCF: a search of its configurations in r²SCAN, and then LDA, PBE0, ωB97M-V, Hartree–Fock, MP2 and CCSD(T) (2 atoms): 2,829 s on 32 vCPUs (AMD EPYC).", "a search of the pair's configurations, in all-electron Hartree–Fock in PySCF (2 atoms): 1,573 s on 16 vCPUs (AMD EPYC).", "all-electron runs of a free atom in PySCF, from each high-spin filling of its s and d orbitals: r²SCAN, LDA, PBE0, ωB97M-V, Hartree–Fock, MP2 and CCSD(T) (1 atoms): 125 s on 16 vCPUs (AMD EPYC).", "all-electron r²SCAN single points without spin in PySCF, of the pair and its atoms (2 atoms): 182 s on 16 vCPUs (Intel Xeon)."]}